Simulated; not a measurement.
{"formula": "(NH4)3Al2(PO4)3", "space_group": "C2/c", "property": "effective masses", "method": {"name": "r²SCAN without spin–orbit coupling or phonons, as the bare bands' conductivity masses, averaged over each edge's carriers at 300 K", "program": "The DFT code and BoltzTraP2 26.3.1", "known_error": "We have no test on bands as narrow as its holes', whose masses depend strongly on the functional, and whose real carriers often hop as small polarons, while in our tests the electrons' masses of 12 semiconductors were 8% off HSE06's."}, "notes": ["A carrier's mass is the harmonic mean over directions.", "The distance to the next band is the least at one k-point, among the states within 0.1 eV of the edge.", "Values are capped at 50 mₑ. A heavier mass is only rough, and the interpolation's noise can make it far too light.", "The remaining notes are on the crystal's structure and ground state.", "The gap in r²SCAN is typically 20 to 30% too narrow, by our tests."], "structure": {"cell": {"a": 13.254, "b": 10.135, "c": 8.917, "beta": 110.62}, "sites": [["N", "4e", 0, 0.1087, 0.25], ["N", "8f", 0.1112, 0.2023, 0.9584], ["H", "8f", 0.0321, 0.1704, 0.9328], ["H", "8f", 0.0414, 0.0453, 0.1985], ["H", "8f", 0.0533, 0.1666, 0.3343], ["H", "8f", 0.1116, 0.2566, 0.8609], ["H", "8f", 0.1372, 0.2626, 0.0571], ["H", "8f", 0.1606, 0.1206, 0.9746], ["Al", "8f", 0.1668, 0.4234, 0.5799], ["P", "4e", 0, 0.5069, 0.25], ["P", "8f", 0.2079, 0.1214, 0.658], ["O", "8f", 0.0562, 0.4156, 0.3934], ["O", "8f", 0.0784, 0.402, 0.7069], ["O", "8f", 0.0921, 0.0921, 0.6417], ["O", "8f", 0.2122, 0.4208, 0.1758], ["O", "8f", 0.2298, 0.2701, 0.6531], ["O", "8f", 0.2326, 0.0478, 0.5243]], "relaxed_in": "r²SCAN", "starting_structure": "a measured one from the Crystallography Open Database"}, "values": {"electron_mass_mₑ": 0.51, "electron_masses_by_direction_mₑ": {"at 10° from [10−1]": 0.54, "across that direction": 0.49}, "electron_density_of_states_mass_mₑ": 0.5, "effective_density_of_conduction_states_at_300_K_per_cm3": 8.9e+18, "conduction_bottom_at": "Γ", "distance_to_the_next_conduction_band_eV": 1.87, "hole_mass_mₑ": 13, "hole_masses_by_direction_mₑ": {"along a": 7.7, "along b": 13, "normal to the ab plane": "over 50"}, "hole_density_of_states_mass_mₑ": 14, "effective_density_of_valence_states_at_300_K_per_cm3": 1.3e+21, "valence_top_at": "Γ", "distance_to_the_next_valence_band_eV": 0.0}, "ground_state": {"method": "r²SCAN", "program": "dft", "energy_above_hull_meV_per_atom": 0, "magnetic_order": "none"}, "notes_on_the_results": {"notes": ["Holes, whose edge lies at Γ: 7.74 mₑ along a, 12.9 along b and 60 normal to the ab plane, with a harmonic mean of 13.4. Their density-of-states mass, with all bands and valleys, is 14.2 mₑ. At the edge's own wavevector, the next band lies 0.01 eV lower. Among the states within 0.1 eV of the edge, that vertical distance falls to zero."]}, "run_times": {"this_property": ["r²SCAN single point with band energies, 6 runs (64 atoms, 18 k-points): from 10 s (bands at 1 k-point) to 54 s (bands at 320 k-points) on 16 vCPUs (AMD EPYC), summing to 3.4 min.", "BoltzTraP2, band interpolation and Boltzmann transport (64 atoms, 9 bands, 356 irreducible k-points): 6 s on 4 vCPUs (AMD EPYC).", "Together these used 55 vCPU-minutes."]}}